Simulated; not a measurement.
{"formula": "HfSnMoO6", "space_group": "P4_2nm", "property": "altermagnetism and spin splitting", "method": {"name": "r²SCAN", "program": "dft", "known_error": "Its classing of a given order agreed with a second analysis for all 137 antiferromagnets in our tests, so it is as sure as the calculated order and structure."}, "notes": ["The values leave out spin–orbit coupling.", "The remaining notes are on the crystal's structure and ground state.", "r²SCAN can choose the wrong magnetic order, or give one to a crystal that really has none."], "caution": "The crystal's structure or ground state is in some doubt; see the notes after the results.", "structure": {"cell": {"a": 4.765, "c": 9.585}, "sites": [["Hf", "2a", 0, 0, 0], ["Sn", "2a", 0, 0, 0.3367], ["Mo", "2a", 0, 0, 0.6702], ["O", "4c", 0.1929, 0.1929, 0.5058], ["O", "4c", 0.1963, 0.1963, 0.8353], ["O", "4c", 0.2019, 0.2019, 0.1706]], "relaxed_in": "r²SCAN", "starting_structure": "a calculated one from the Alexandria database"}, "values": {"is_altermagnet": false, "largest_spin_moment_within_a_sphere_μB": 1.07, "best_other_order_less_best_altermagnet_meV_per_magnetic_atom": -12}, "ground_state": {"method": "r²SCAN", "program": "dft", "energy_above_hull_meV_per_atom": 97, "magnetic_order": "antiferromagnetic"}, "notes_on_the_results": {"notes": ["In the calculated order, spins are opposed in all of the Mo–Mo pairs at 4.76 Å and in half at 5.86 Å. The real crystal's pattern can be another.", "It isn't an altermagnet, since a translation takes one spin's atoms to the other's, which makes the two spins' bands the same at every k-point. Of the orders that were searched, the best altermagnet lies 12 meV per Mo higher. That compares the best order of each sort on the structure and k-points of the search's rougher runs, and so leaves out what each gains by relaxing.", "The remaining notes are on the crystal's structure and ground state.", "Without a U, the gap in r²SCAN of a compound with moments on an open d shell can be several times too narrow."]}}